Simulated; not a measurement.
{"formula": "FeTi4(PO4)6", "space_group": "P-1", "property": "infrared spectrum", "method": {"name": "r²SCAN+U (U = 2.5 eV on Fe and 1.4 eV on Ti), from the harmonic vibrations at Γ and the Born charges, with those charges from Berry phases, and with the electronic permittivity in HSE06", "program": "dft", "known_error": "In our tests of r²SCAN on 200 measured infrared and Raman lines of 41 crystals, half of the frequencies were within 1.6% and nine in ten within 7%, soft ones worst, but no intensity was compared with a measurement; none of those tests was on a magnet."}, "notes": ["In our tests HSE06's electronic permittivity was 5% below the measured one in MnO, and 7 to 25% below PBEsol+U's in four oxides.", "By symmetry, the optical modes are 51Ag, seen in Raman spectra alone; and 51Au, seen in infrared spectra alone.", "Only a few kinds of bond are examined in naming a mode's motion, so it may also stretch others.", "The lines are at their harmonic, transverse frequencies. Stability away from Γ wasn't calculated. Intensities are areas, averaged over directions and for a mole of the formula as it's written. A relative one has the largest as 100, and is null where symmetry forbids the line. Only the main shares of the kinetic energy are given.", "The remaining notes are on the crystal's structure and ground state.", "The crystal's structure is within 0.1 Å of space group R-3.", "In our tests on oxides, the gap in r²SCAN with a U missed measured ones by 0.5 eV on average, and was about as often too wide as too narrow.", "r²SCAN+U can choose the wrong magnetic order, or give one to a crystal that really has none.", "With a U, an order of the d orbitals can distort a crystal far more than it really does."], "caution": "Some of these results are doubtful; see the notes after them.", "values": {"infrared_active_lines": 51, "strongest_line_cm-1": 947, "its_intensity_km_per_mol": 6296, "total_intensity_km_per_mol": 53249, "highest_polar_longitudinal_frequency_cm-1": 1291, "lines": [{"frequency_cm-1": 82, "symmetry": "Ag", "relative_intensity": null, "raman_active": true, "kinetic_energy": "O 96%", "motion": "turns PO₄ groups"}, {"frequency_cm-1": 86, "symmetry": "Ag", "relative_intensity": null, "raman_active": true, "kinetic_energy": "O 90%", "motion": "turns PO₄ groups"}, {"frequency_cm-1": 86, "symmetry": "Ag", "relative_intensity": null, "raman_active": true, "kinetic_energy": "O 92%", "motion": "turns PO₄ groups"}, {"frequency_cm-1": 101, "symmetry": "Au", "relative_intensity": 0, "raman_active": false, "kinetic_energy": "O 86%"}, {"frequency_cm-1": 103, "symmetry": "Au", "relative_intensity": 0, "raman_active": false, "kinetic_energy": "O 86%"}, {"frequency_cm-1": 133, "symmetry": "Au", "relative_intensity": 0, "raman_active": false, "kinetic_energy": "Fe 80%"}, {"frequency_cm-1": 135, "symmetry": "Au", "relative_intensity": 0, "raman_active": false, "kinetic_energy": "Fe 83%"}, {"frequency_cm-1": 144, "symmetry": "Au", "relative_intensity": 0, "raman_active": false, "kinetic_energy": "O 88%", "motion": "turns PO₄ groups"}, {"frequency_cm-1": 145, "symmetry": "Ag", "relative_intensity": null, "raman_active": true, "kinetic_energy": "O 70%, P 16%"}, {"frequency_cm-1": 149, "symmetry": "Ag", "relative_intensity": null, "raman_active": true, "kinetic_energy": "O 68%, P 16%, Ti 15%"}, {"frequency_cm-1": 153, "symmetry": "Ag", "relative_intensity": null, "raman_active": true, "kinetic_energy": "O 48%, Ti 32%, P 20%"}, {"frequency_cm-1": 157, "symmetry": "Au", "relative_intensity": 0, "raman_active": false, "kinetic_energy": "O 66%, Fe 21%", "motion": "turns PO₄ groups"}, {"frequency_cm-1": 177, "symmetry": "Ag", "relative_intensity": null, "raman_active": true, "kinetic_energy": "O 55%, Ti 27%, P 17%"}, {"frequency_cm-1": 179, "symmetry": "Ag", "relative_intensity": null, "raman_active": true, "kinetic_energy": "O 58%, Ti 25%, P 18%"}, {"frequency_cm-1": 182, "symmetry": "Au", "relative_intensity": 0, "raman_active": false, "kinetic_energy": "O 73%, P 18%", "motion": "shifts PO₄ groups"}, {"frequency_cm-1": 188, "symmetry": "Ag", "relative_intensity": null, "raman_active": true, "kinetic_energy": "O 58%, Ti 23%, P 19%"}, {"frequency_cm-1": 189, "symmetry": "Au", "relative_intensity": 3, "raman_active": false, "kinetic_energy": "O 48%, Ti 37%"}, {"frequency_cm-1": 192, "symmetry": "Au", "relative_intensity": 2, "raman_active": false, "kinetic_energy": "O 52%, Ti 35%"}, {"frequency_cm-1": 200, "symmetry": "Ag", "relative_intensity": null, "raman_active": true, "kinetic_energy": "O 69%, P 17%"}, {"frequency_cm-1": 208, "symmetry": "Ag", "relative_intensity": null, "raman_active": true, "kinetic_energy": "O 60%, Ti 23%, P 17%"}, {"frequency_cm-1": 209, "symmetry": "Ag", "relative_intensity": null, "raman_active": true, "kinetic_energy": "O 56%, Ti 25%, P 19%"}, {"frequency_cm-1": 214, "symmetry": "Au", "relative_intensity": 6, "raman_active": false, "kinetic_energy": "O 54%, Fe 38%"}, {"frequency_cm-1": 222, "symmetry": "Au", "relative_intensity": 1, "raman_active": false, "kinetic_energy": "O 83%", "motion": "turns PO₄ groups"}, {"frequency_cm-1": 225, "symmetry": "Au", "relative_intensity": 0, "raman_active": false, "kinetic_energy": "O 80%", "motion": "turns PO₄ groups"}, {"frequency_cm-1": 243, "symmetry": "Ag", "relative_intensity": null, "raman_active": true, "kinetic_energy": "O 83%", "motion": "turns PO₄ groups"}, {"frequency_cm-1": 251, "symmetry": "Ag", "relative_intensity": null, "raman_active": true, "kinetic_energy": "O 84%", "motion": "turns PO₄ groups"}, {"frequency_cm-1": 259, "symmetry": "Au", "relative_intensity": 8, "raman_active": false, "kinetic_energy": "O 76%, P 17%", "motion": "shifts PO₄ groups"}, {"frequency_cm-1": 260, "symmetry": "Ag", "relative_intensity": null, "raman_active": true, "kinetic_energy": "O 77%"}, {"frequency_cm-1": 264, "symmetry": "Au", "relative_intensity": 5, "raman_active": false, "kinetic_energy": "O 76%, P 15%", "motion": "shifts PO₄ groups"}, {"frequency_cm-1": 264, "symmetry": "Au", "relative_intensity": 4, "raman_active": false, "kinetic_energy": "O 76%", "motion": "shifts PO₄ groups"}, {"frequency_cm-1": 268, "symmetry": "Ag", "relative_intensity": null, "raman_active": true, "kinetic_energy": "O 84%"}, {"frequency_cm-1": 273, "symmetry": "Ag", "relative_intensity": null, "raman_active": true, "kinetic_energy": "O 84%"}, {"frequency_cm-1": 285, "symmetry": "Au", "relative_intensity": 5, "raman_active": false, "kinetic_energy": "O 82%, Ti 17%", "motion": "turns PO₄ groups"}, {"frequency_cm-1": 286, "symmetry": "Au", "relative_intensity": 5, "raman_active": false, "kinetic_energy": "O 83%, Ti 16%", "motion": "turns PO₄ groups"}, {"frequency_cm-1": 289, "symmetry": "Ag", "relative_intensity": null, "raman_active": true, "kinetic_energy": "O 52%, Ti 43%"}, {"frequency_cm-1": 291, "symmetry": "Au", "relative_intensity": 15, "raman_active": false, "kinetic_energy": "O 61%, Ti 30%"}, {"frequency_cm-1": 312, "symmetry": "Ag", "relative_intensity": null, "raman_active": true, "kinetic_energy": "O 59%, Ti 38%"}, {"frequency_cm-1": 321, "symmetry": "Au", "relative_intensity": 33, "raman_active": false, "kinetic_energy": "O 59%, Ti 38%"}, {"frequency_cm-1": 324, "symmetry": "Au", "relative_intensity": 33, "raman_active": false, "kinetic_energy": "O 59%, Ti 39%"}, {"frequency_cm-1": 341, "symmetry": "Ag", "relative_intensity": null, "raman_active": true, "kinetic_energy": "O 67%, Ti 29%"}, {"frequency_cm-1": 345, "symmetry": "Au", "relative_intensity": 62, "raman_active": false, "kinetic_energy": "O 66%, Ti 30%", "motion": "stretches Ti–O"}, {"frequency_cm-1": 352, "symmetry": "Ag", "relative_intensity": null, "raman_active": true, "kinetic_energy": "O 63%, Ti 31%"}, {"frequency_cm-1": 355, "symmetry": "Au", "relative_intensity": 52, "raman_active": false, "kinetic_energy": "O 69%, Ti 28%"}, {"frequency_cm-1": 357, "symmetry": "Au", "relative_intensity": 46, "raman_active": false, "kinetic_energy": "O 71%, Ti 26%"}, {"frequency_cm-1": 364, "symmetry": "Ag", "relative_intensity": null, "raman_active": true, "kinetic_energy": "O 63%, Ti 33%"}, {"frequency_cm-1": 366, "symmetry": "Au", "relative_intensity": 6, "raman_active": false, "kinetic_energy": "O 90%", "motion": "bends PO₄ groups"}, {"frequency_cm-1": 367, "symmetry": "Ag", "relative_intensity": null, "raman_active": true, "kinetic_energy": "O 65%, Ti 31%"}, {"frequency_cm-1": 369, "symmetry": "Au", "relative_intensity": 4, "raman_active": false, "kinetic_energy": "O 93%", "motion": "bends PO₄ groups"}, {"frequency_cm-1": 371, "symmetry": "Au", "relative_intensity": 2, "raman_active": false, "kinetic_energy": "O 53%, Ti 40%"}, {"frequency_cm-1": 377, "symmetry": "Ag", "relative_intensity": null, "raman_active": true, "kinetic_energy": "O 82%, P 17%"}, {"frequency_cm-1": 428, "symmetry": "Au", "relative_intensity": 1, "raman_active": false, "kinetic_energy": "O 91%", "motion": "bends PO₄ groups"}, {"frequency_cm-1": 430, "symmetry": "Au", "relative_intensity": 1, "raman_active": false, "kinetic_energy": "O 92%", "motion": "bends PO₄ groups"}, {"frequency_cm-1": 436, "symmetry": "Ag", "relative_intensity": null, "raman_active": true, "kinetic_energy": "O 72%, Ti 26%", "motion": "bends PO₄ groups"}, {"frequency_cm-1": 437, "symmetry": "Au", "relative_intensity": 1, "raman_active": false, "kinetic_energy": "O 93%", "motion": "bends PO₄ groups"}, {"frequency_cm-1": 438, "symmetry": "Ag", "relative_intensity": null, "raman_active": true, "kinetic_energy": "O 77%, Ti 20%", "motion": "bends PO₄ groups"}, {"frequency_cm-1": 441, "symmetry": "Ag", "relative_intensity": null, "raman_active": true, "kinetic_energy": "O 91%", "motion": "bends PO₄ groups"}, {"frequency_cm-1": 445, "symmetry": "Ag", "relative_intensity": null, "raman_active": true, "kinetic_energy": "O 96%", "motion": "bends PO₄ groups"}, {"frequency_cm-1": 446, "symmetry": "Ag", "relative_intensity": null, "raman_active": true, "kinetic_energy": "O 95%", "motion": "bends PO₄ groups"}, {"frequency_cm-1": 450, "symmetry": "Ag", "relative_intensity": null, "raman_active": true, "kinetic_energy": "O 91%", "motion": "bends PO₄ groups"}, {"frequency_cm-1": 473, "symmetry": "Au", "relative_intensity": 2, "raman_active": false, "kinetic_energy": "O 65%, Ti 33%"}, {"frequency_cm-1": 531, "symmetry": "Ag", "relative_intensity": null, "raman_active": true, "kinetic_energy": "O 60%, P 39%", "motion": "bends PO₄ groups"}, {"frequency_cm-1": 535, "symmetry": "Ag", "relative_intensity": null, "raman_active": true, "kinetic_energy": "O 61%, P 38%", "motion": "bends PO₄ groups"}, {"frequency_cm-1": 536, "symmetry": "Au", "relative_intensity": 0, "raman_active": false, "kinetic_energy": "O 60%, P 38%", "motion": "bends PO₄ groups"}, {"frequency_cm-1": 537, "symmetry": "Au", "relative_intensity": 0, "raman_active": false, "kinetic_energy": "O 60%, P 37%", "motion": "bends PO₄ groups"}, {"frequency_cm-1": 555, "symmetry": "Ag", "relative_intensity": null, "raman_active": true, "kinetic_energy": "O 60%, P 39%", "motion": "bends PO₄ groups"}, {"frequency_cm-1": 558, "symmetry": "Au", "relative_intensity": 2, "raman_active": false, "kinetic_energy": "O 57%, P 35%", "motion": "bends PO₄ groups"}, {"frequency_cm-1": 576, "symmetry": "Au", "relative_intensity": 4, "raman_active": false, "kinetic_energy": "O 53%, P 40%", "motion": "bends PO₄ groups"}, {"frequency_cm-1": 586, "symmetry": "Au", "relative_intensity": 3, "raman_active": false, "kinetic_energy": "O 51%, P 35%", "motion": "bends PO₄ groups"}, {"frequency_cm-1": 588, "symmetry": "Au", "relative_intensity": 3, "raman_active": false, "kinetic_energy": "O 50%, P 36%", "motion": "bends PO₄ groups"}, {"frequency_cm-1": 593, "symmetry": "Ag", "relative_intensity": null, "raman_active": true, "kinetic_energy": "O 61%, P 27%", "motion": "bends PO₄ groups"}, {"frequency_cm-1": 596, "symmetry": "Ag", "relative_intensity": null, "raman_active": true, "kinetic_energy": "O 60%, P 27%", "motion": "bends PO₄ groups"}, {"frequency_cm-1": 601, "symmetry": "Ag", "relative_intensity": null, "raman_active": true, "kinetic_energy": "O 54%, P 28%, Ti 17%", "motion": "bends PO₄ groups"}, {"frequency_cm-1": 628, "symmetry": "Au", "relative_intensity": 14, "raman_active": false, "kinetic_energy": "O 56%, P 41%", "motion": "bends PO₄ groups"}, {"frequency_cm-1": 643, "symmetry": "Ag", "relative_intensity": null, "raman_active": true, "kinetic_energy": "O 60%, P 30%", "motion": "bends PO₄ groups"}, {"frequency_cm-1": 647, "symmetry": "Ag", "relative_intensity": null, "raman_active": true, "kinetic_energy": "O 61%, P 29%", "motion": "bends PO₄ groups"}, {"frequency_cm-1": 665, "symmetry": "Au", "relative_intensity": 0, "raman_active": false, "kinetic_energy": "O 63%, P 26%", "motion": "bends PO₄ groups"}, {"frequency_cm-1": 667, "symmetry": "Au", "relative_intensity": 0, "raman_active": false, "kinetic_energy": "O 63%, P 26%", "motion": "bends PO₄ groups"}, {"frequency_cm-1": 687, "symmetry": "Ag", "relative_intensity": null, "raman_active": true, "kinetic_energy": "O 66%, P 22%", "motion": "bends PO₄ groups"}, {"frequency_cm-1": 938, "symmetry": "Ag", "relative_intensity": null, "raman_active": true, "kinetic_energy": "O 64%, P 36%", "motion": "stretches P–O antisymmetrically"}, {"frequency_cm-1": 940, "symmetry": "Au", "relative_intensity": 95, "raman_active": false, "kinetic_energy": "O 62%, P 37%", "motion": "stretches P–O antisymmetrically"}, {"frequency_cm-1": 947, "symmetry": "Au", "relative_intensity": 100, "raman_active": false, "kinetic_energy": "O 63%, P 37%", "motion": "stretches P–O antisymmetrically"}, {"frequency_cm-1": 947, "symmetry": "Ag", "relative_intensity": null, "raman_active": true, "kinetic_energy": "O 64%, P 36%", "motion": "stretches P–O antisymmetrically"}, {"frequency_cm-1": 967, "symmetry": "Au", "relative_intensity": 16, "raman_active": false, "kinetic_energy": "O 67%, P 33%", "motion": "stretches P–O antisymmetrically"}, {"frequency_cm-1": 968, "symmetry": "Ag", "relative_intensity": null, "raman_active": true, "kinetic_energy": "O 63%, P 36%", "motion": "stretches P–O antisymmetrically"}, {"frequency_cm-1": 971, "symmetry": "Au", "relative_intensity": 24, "raman_active": false, "kinetic_energy": "O 67%, P 33%", "motion": "stretches P–O antisymmetrically"}, {"frequency_cm-1": 973, "symmetry": "Ag", "relative_intensity": null, "raman_active": true, "kinetic_energy": "O 63%, P 36%", "motion": "stretches P–O antisymmetrically"}, {"frequency_cm-1": 995, "symmetry": "Au", "relative_intensity": 75, "raman_active": false, "kinetic_energy": "O 67%, P 32%", "motion": "stretches P–O antisymmetrically"}, {"frequency_cm-1": 1003, "symmetry": "Ag", "relative_intensity": null, "raman_active": true, "kinetic_energy": "O 64%, P 35%", "motion": "stretches P–O antisymmetrically"}, {"frequency_cm-1": 1047, "symmetry": "Au", "relative_intensity": 48, "raman_active": false, "kinetic_energy": "O 78%, P 21%", "motion": "stretches P–O"}, {"frequency_cm-1": 1048, "symmetry": "Au", "relative_intensity": 48, "raman_active": false, "kinetic_energy": "O 78%, P 22%", "motion": "stretches P–O"}, {"frequency_cm-1": 1050, "symmetry": "Ag", "relative_intensity": null, "raman_active": true, "kinetic_energy": "O 74%, P 24%", "motion": "stretches P–O"}, {"frequency_cm-1": 1051, "symmetry": "Ag", "relative_intensity": null, "raman_active": true, "kinetic_energy": "O 74%, P 25%", "motion": "stretches P–O"}, {"frequency_cm-1": 1069, "symmetry": "Au", "relative_intensity": 25, "raman_active": false, "kinetic_energy": "O 91%", "motion": "stretches P–O"}, {"frequency_cm-1": 1072, "symmetry": "Ag", "relative_intensity": null, "raman_active": true, "kinetic_energy": "O 61%, P 38%", "motion": "stretches P–O antisymmetrically"}, {"frequency_cm-1": 1079, "symmetry": "Ag", "relative_intensity": null, "raman_active": true, "kinetic_energy": "O 95%", "motion": "stretches P–O"}, {"frequency_cm-1": 1088, "symmetry": "Ag", "relative_intensity": null, "raman_active": true, "kinetic_energy": "O 81%, P 18%", "motion": "stretches P–O"}, {"frequency_cm-1": 1089, "symmetry": "Au", "relative_intensity": 26, "raman_active": false, "kinetic_energy": "O 76%, P 23%", "motion": "stretches P–O"}, {"frequency_cm-1": 1089, "symmetry": "Ag", "relative_intensity": null, "raman_active": true, "kinetic_energy": "O 81%, P 17%", "motion": "stretches P–O"}, {"frequency_cm-1": 1090, "symmetry": "Au", "relative_intensity": 26, "raman_active": false, "kinetic_energy": "O 77%, P 23%", "motion": "stretches P–O"}, {"frequency_cm-1": 1152, "symmetry": "Au", "relative_intensity": 25, "raman_active": false, "kinetic_energy": "O 72%, P 28%", "motion": "stretches P–O antisymmetrically"}, {"frequency_cm-1": 1218, "symmetry": "Ag", "relative_intensity": null, "raman_active": true, "kinetic_energy": "O 69%, P 31%", "motion": "stretches P–O antisymmetrically"}, {"frequency_cm-1": 1264, "symmetry": "Au", "relative_intensity": 11, "raman_active": false, "kinetic_energy": "O 67%, P 33%", "motion": "stretches P–O antisymmetrically"}]}, "structure": {"cell": {"a": 8.478, "b": 8.512, "c": 8.514, "alpha": 60.6, "beta": 60.71, "gamma": 60.7}, "sites": [["Fe", "1a", 0, 0, 0], ["Ti", "2i", 0.1448, 0.146, 0.1466], ["Ti", "2i", 0.3673, 0.3676, 0.3679], ["P", "2i", 0.0315, 0.7528, 0.4555], ["P", "2i", 0.2469, 0.5437, 0.9687], ["P", "2i", 0.4547, 0.0302, 0.7532], ["O", "2i", 0.0109, 0.1837, 0.3823], ["O", "2i", 0.0508, 0.9202, 0.2642], ["O", "2i", 0.0824, 0.7373, 0.9459], ["O", "2i", 0.1325, 0.301, 0.506], ["O", "2i", 0.1821, 0.383, 0.0091], ["O", "2i", 0.2219, 0.591, 0.4419], ["O", "2i", 0.2604, 0.0499, 0.9186], ["O", "2i", 0.2994, 0.5036, 0.1338], ["O", "2i", 0.3844, 0.0118, 0.1806], ["O", "2i", 0.4104, 0.5562, 0.7797], ["O", "2i", 0.4422, 0.2204, 0.5913], ["O", "2i", 0.4948, 0.867, 0.6986]], "relaxed_in": "r²SCAN+U (U = 2.5 eV on Fe and 1.4 eV on Ti)", "starting_structure": "a calculated one from the Materials Project"}, "ground_state": {"method": "r²SCAN+U", "program": "dft", "energy_above_hull_meV_per_atom": 0, "magnetic_order": "ferromagnetic", "kind_of_order_is_decided_in_this_method": false}, "notes_on_the_results": {"notes": ["The second strongest line, at 940 cm⁻¹, is 95% as strong as the strongest, so a small error could make them change places.", "The Born charges, as means over directions and each element's atoms, are 2.41 for Fe, 5.81 for Ti, 4.68 for P and −2.24 for O. A line's dipole needn't follow from the mean Born charges, since their principal values run from 2.02 to 3.01 for Fe, from 3.68 to 5.54 for P and from −4.75 to −0.98 for O.", "The remaining notes are on the crystal's structure and ground state.", "The crystal's relaxation began in space group R-3 with 35 atoms in the primitive cell, and didn't keep that symmetry.", "The magnetic order is undecided, since the lowest states are too close to rank with confidence. The spins lie 8.5 Å or more apart and hardly couple, so they would be paramagnetic at all but the lowest temperatures."]}, "run_times": {"this_property": ["r²SCAN+U finite-difference Γ-point phonons with their ground state (35 atoms, 60 k-points, spin-polarised): 4.3 h on 16 vCPUs (AMD EPYC).", "r²SCAN+U single point with Berry-phase polarisation, 106 runs (35 atoms, 4×4×4 k-mesh, spin-polarised): 2.8 to 7.2 min each on 16 vCPUs, summing to 8.4 h.", "HSE06 single point (35 atoms, 12 k-points, spin-polarised): 9.8 min on 16 vCPUs (AMD EPYC).", "HSE06 DFPT permittivity and Born charges with their ground state (35 atoms, 12 k-points, spin-polarised): 30 min on 32 vCPUs (AMD EPYC).", "Together these used 222 vCPU-hours."]}}